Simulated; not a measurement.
{"formula": "ZrNb3Sn2C2", "space_group": "P3m1", "property": "electric field gradients and quadrupole couplings", "method": {"name": "r²SCAN", "program": "dft", "known_error": "In our tests on 74 crystals, 83 quadrupole couplings of various elements lay typically 10% from the measured ones, and within 25% four times in five, though small ones can be far off."}, "notes": ["The gradients are for atoms at rest. Vzz is the tensor's principal value of largest size. A coupling is the size of eQVzz/h, for the isotope's tabulated quadrupole moment Q (Stone, IAEA, INDC(NDS)-0833, 2021). A site's number counts its element's sites in the structure's order.", "Spin–orbit coupling is left out, which can move the gradients at and beside Sn. In our tests it moved some heavy elements' by next to nothing, and Bi's in Bi₂Se₃ by over half."], "caution": "Some of these results are doubtful; see the notes after them.", "structure": {"cell": {"a": 3.275, "c": 14.086}, "sites": [["Zr", "1a", 0, 0, 0], ["Nb", "1a", 0, 0, 0.3373], ["Nb", "1b", "1/3", "2/3", 0.4986], ["Nb", "1b", "1/3", "2/3", 0.8256], ["Sn", "1a", 0, 0, 0.6623], ["Sn", "1b", "1/3", "2/3", 0.1737], ["C", "1c", "2/3", "1/3", 0.4179], ["C", "1c", "2/3", "1/3", 0.9082]], "relaxed_in": "r²SCAN", "starting_structure": "a calculated one from the Open Quantum Materials Database"}, "values": {"sites": {"Zr": {"Vzz_1e21_V_per_m2": 3.85, "asymmetry": 0.0, "isotope": "91Zr", "quadrupole_coupling_size_MHz": 16.4, "highest_NQR_line_MHz": 4.92}, "Nb1": {"Vzz_1e21_V_per_m2": 1.15, "asymmetry": 0.0, "Vzz_axis": "along c", "isotope": "93Nb", "quadrupole_coupling_size_MHz": 8.94, "highest_NQR_line_MHz": 1.49}, "Nb2": {"Vzz_1e21_V_per_m2": 2.05, "asymmetry": 0.0, "Vzz_axis": "along c", "isotope": "93Nb", "quadrupole_coupling_size_MHz": 15.8, "highest_NQR_line_MHz": 2.64}, "Nb3": {"Vzz_1e21_V_per_m2": 1.8, "asymmetry": 0.0, "Vzz_axis": "along c", "isotope": "93Nb", "quadrupole_coupling_size_MHz": 13.9, "highest_NQR_line_MHz": 2.32}, "Sn1": {"Vzz_1e21_V_per_m2": -26.1, "asymmetry": 0.0}, "Sn2": {"Vzz_1e21_V_per_m2": -27.3, "asymmetry": 0.0}, "C1": {"Vzz_1e21_V_per_m2": 0.04, "asymmetry": 0.0}, "C2": {"Vzz_1e21_V_per_m2": 0.11, "asymmetry": 0.0}}}, "ground_state": {"method": "r²SCAN", "program": "dft", "energy_above_hull_meV_per_atom": 8, "magnetic_order": "none"}, "notes_on_the_results": {"notes": ["By Löwdin's projections, Nb1's d orbitals hold 4.20 electrons, and dxy + dx²−y² − (dxz + dyz)/2 − dz² is −0.08, with z along the axis of Vzz; Nb2's d orbitals hold 4.20 electrons, and dxy + dx²−y² − (dxz + dyz)/2 − dz² is −0.05, with z along the axis of Vzz; Nb3's d orbitals hold 4.17 electrons, and dxy + dx²−y² − (dxz + dyz)/2 − dz² is −0.07, with z along the axis of Vzz. These counts move charge from anions to cations, so they compare only between sites with like neighbours, and to about 0.03 electron. A positive imbalance makes Vzz more positive, but uneven p orbitals, which aren't counted, often outweigh it.", "At Zr, Sn1, Sn2, C1 and C2, a coarser mesh of k-points may change the gradient by up to a quarter, or by 0.04 × 10²¹ V/m² where it is small."]}, "run_times": {"this_property": ["r²SCAN single point with electric field gradients, 2 runs (8 atoms): 13 s (1,805 k-points) and 22 s (3,528 k-points) on 16 vCPUs (AMD EPYC).", "r²SCAN single point (8 atoms, 900 k-points): 33 s on 4 vCPUs (AMD EPYC).", "Together these used 12 vCPU-minutes."]}}